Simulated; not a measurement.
{"material": "amorphous SiO₂/largely crystalline HfO₂ with an oxide layer of 50% Ga and 50% Y", "family": "dipole layers between amorphous silica and largely crystalline hafnia", "design": {"dopant": "Ga", "codopant": "Y", "share": 50}, "added_cations_1e14_per_cm2": {"Ga": 3.63, "Y": 3.63}, "method": "Learned potentials made this structure. NEP89 quenched the two films, and PET-MAD relaxed them, and then, with every mass set to 25 u, melted the middle of the stack at 5000 K, held it at 3200 K for 4.5 ps, cooled it to 1400 K in 9 ps and then to 100 K, and relaxed it. r²SCAN at 500 eV (PAW, Γ point, dipole correction) then relaxed it for up to 12 steps, towards 0.12 eV/Å. Atoms tagged 0 stayed where the potentials put them, and those tagged 2 moved as one body. The undoped stacks' and crystalline oxides' values were calculated beforehand in the DFT code, with the same PAW files. A threshold shift is the vacuum step of a blank, which is the same stack with a layer of HfO₂, less this stack's.", "check_against_measurements": "This method missed its check: for six elements, differences between mean shifts were 0.32 V off, where 0.25 was allowed and predicting no change gives 0.44. That supports a large change's direction, and not its size. The other quantities are unchecked. No measured shift was compared for Ga. Measured with Y alone, in other stacks: −0.14 V for 0.1 nm of its oxide, and −0.22 V for 0.7 nm (Zheng et al., IEEE Transactions on Electron Devices, 2022).", "limits": "There is no silicon channel, gate metal or fixed charge, and the layer was put at the interface by hand. The potentials have no explicit long-range electrostatics. PET-MAD's energies favour large dipoles more than r²SCAN's do, so it probably exaggerates differences between layers. The slab's free faces can set its gap. The melt's height is fixed by an assumed volume for each oxide, which the added thickness mostly repeats.", "note": "This is one small glass. Its step scatters from glass to glass by 0.6 to 1.2 V, depending on the layer, so only the mean of many is a prediction. A state's shares are as the DFT code divides it among the atoms, and another division would give other shares.", "zero_of_the_shifts": "The blank only adds HfO₂ to HfO₂, which should shift nothing, yet its vacuum step lies 0.26 ± 0.05 V from that of the stack with no layer, for an unknown cause. So the zero of these shifts is unsure by about that much, and those from the blank were mostly more negative than the measured ones. This layer's mean shift is negative from the blank and positive from the stack with no layer, so the calculation doesn't show which way it moves a threshold.", "threshold_shift_of_all_cells_V": {"mean": -0.249, "standard_error": 0.071, "cells": 126, "mean_from_the_stack_with_no_layer": 0.009}, "r2SCAN": {"vacuum_step_hafnia_less_silica_eV": -2.491, "slab_gap_eV": 3.862, "highest_filled_state_shares": {"O": 0.95, "Si": 0.03, "Hf": 0.0, "Y": 0.02, "Ga": 0.0}, "lowest_empty_state_shares": {"O": 0.4, "Si": 0.0, "Hf": 0.6, "Y": 0.0, "Ga": 0.0}, "threshold_shift_V": 1.346, "largest_force_left_eV_per_angstrom": 0.062, "dopants": {"Ga": {"effective_coordination_number": 4.62, "oxygen_bond_angstrom": 1.912, "share_of_its_oxygens_on_Si": 0.41, "share_of_its_oxygens_on_Hf": 0.71}, "Y": {"effective_coordination_number": 4.63, "oxygen_bond_angstrom": 2.256, "share_of_its_oxygens_on_Si": 0.53, "share_of_its_oxygens_on_Hf": 0.53}}, "Si_O_Si_bridges": 41, "oxygens_on_one_Si": 14, "O_O_bonds": 0}, "structure_from_the_learned_potentials": {"cell_angstrom": [10.5, 10.5, 29.0], "elements": "O O O O O O O O O Si O O Si Si O Si Si Si O O O O O O O Si O O O O O Si O O O O O O O O O O Si Si Si O Si O O O Si O O O Si Si O O Si Si Si O Si O Si Si O O Si O Si Si O Hf O O Hf Hf Hf O O Hf Hf O O O O Hf O O O O Hf Hf Hf Hf Hf O O O O Hf Hf O O O Hf O Hf O O O Hf Hf O O Hf O O Hf O Hf O O O Hf Hf O O O O O O Hf O O O O O O O O O O O Y O Y O Y O O Ga O Ga Ga O O Ga O O O O Y", "tags": "01101110110101000101001000100111001000011100110111111101000100000100111121112212122111121122111111222112222212221121222222121221111122122212111111111111111111111111", "positions_angstrom": [[2.528, 2.356, 7.862], [5.619, 5.655, 18.063], [8.557, 9.673, 10.855], [9.384, 2.866, 5.589], [3.973, 10.127, 12.371], [1.237, 3.565, 12.629], [7.746, 8.293, 13.007], [5.701, 1.542, 8.247], [5.092, 1.544, 10.658], [1.634, 7.54, 10.086], [9.777, 0.232, 5.858], [1.671, 6.17, 10.918], [1.121, 2.605, 8.636], [7.279, 9.271, 11.811], [4.651, 5.591, 5.319], [5.046, 5.304, 8.473], [5.757, 1.38, 6.634], [9.193, 8.774, 9.65], [10.267, 6.33, 7.674], [5.338, 0.573, 17.736], [6.161, 8.542, 7.976], [0.676, 4.146, 8.479], [2.676, 8.522, 10.871], [8.3, 8.687, 6.307], [2.06, 7.514, 8.46], [2.782, 2.344, 6.243], [3.6, 7.609, 13.369], [6.246, 7.569, 5.534], [6.214, 5.723, 7.441], [8.053, 7.598, 9.374], [0.103, 8.142, 10.112], [8.373, 3.767, 10.785], [2.756, 3.814, 5.555], [6.211, 10.37, 6.16], [7.409, 2.748, 9.963], [10.495, 1.789, 7.794], [9.468, 9.701, 8.313], [2.093, 6.323, 6.15], [4.251, 1.66, 6.021], [6.16, 8.636, 10.77], [1.271, 2.287, 10.194], [7.514, 4.442, 12.002], [6.706, 8.83, 6.48], [8.045, 3.649, 6.175], [3.001, 8.827, 12.44], [4.642, 1.976, 13.08], [3.29, 5.213, 6.138], [7.196, 8.317, 15.957], [8.798, 2.729, 14.687], [5.3, 6.563, 9.505], [5.061, 0.778, 12.08], [5.264, 3.952, 9.352], [6.54, 0.139, 12.387], [1.602, 0.911, 14.558], [1.117, 7.121, 7.188], [4.474, 3.185, 14.104], [1.428, 1.684, 5.594], [7.371, 4.934, 5.347], [9.78, 4.975, 8.44], [0.571, 2.478, 11.664], [6.162, 5.963, 5.836], [6.855, 2.518, 6.199], [9.676, 9.382, 6.742], [8.59, 4.231, 7.615], [10.389, 1.69, 6.162], [6.405, 7.788, 9.399], [3.717, 4.89, 7.668], [0.492, 8.458, 6.497], [8.872, 3.939, 15.879], [9.096, 4.953, 9.923], [5.859, 2.459, 9.562], [0.758, 0.06, 13.515], [3.556, 9.21, 23.681], [3.674, 4.671, 18.101], [1.275, 6.092, 17.907], [6.083, 3.426, 14.588], [1.807, 2.81, 23.251], [1.808, 8.059, 23.248], [1.605, 7.356, 16.274], [7.059, 6.77, 23.617], [3.608, 2.956, 19.857], [3.556, 5.395, 22.15], [5.307, 8.058, 23.249], [8.418, 5.203, 14.919], [7.043, 5.714, 20.101], [4.014, 2.511, 15.56], [8.83, 5.428, 18.185], [0.061, 0.145, 22.15], [3.637, 8.202, 19.7], [7.215, 2.897, 19.418], [0.055, 3.96, 23.674], [5.306, 9.525, 21.861], [1.845, 1.987, 19.534], [5.284, 1.797, 19.569], [5.426, 7.113, 19.464], [0.132, 9.917, 17.971], [5.938, 2.21, 16.358], [7.257, 8.105, 19.093], [0.058, 6.771, 23.617], [3.558, 1.52, 23.623], [1.808, 4.274, 21.859], [6.948, 9.522, 17.486], [3.572, 9.623, 18.207], [8.81, 9.529, 21.857], [1.809, 1.548, 21.669], [8.81, 6.8, 21.663], [8.807, 2.808, 23.244], [0.058, 9.212, 23.675], [8.738, 1.501, 19.599], [7.054, 3.959, 23.67], [5.304, 1.546, 21.663], [7.058, 1.519, 23.614], [8.835, 6.896, 19.6], [1.677, 7.179, 19.601], [5.307, 6.797, 21.665], [10.233, 0.992, 16.634], [5.306, 2.809, 23.244], [8.807, 4.277, 21.856], [8.813, 1.549, 21.661], [0.057, 5.394, 22.149], [1.81, 6.796, 21.665], [7.058, 0.142, 22.148], [10.348, 2.896, 19.287], [3.557, 3.962, 23.676], [1.537, 9.191, 13.128], [7.056, 5.394, 22.149], [3.557, 0.144, 22.154], [0.136, 5.666, 20.07], [6.937, 0.483, 20.081], [5.18, 8.428, 17.735], [3.478, 5.721, 19.798], [3.64, 0.395, 19.903], [1.81, 9.523, 21.857], [8.809, 8.061, 23.245], [1.988, 3.502, 17.998], [3.557, 6.769, 23.62], [0.058, 1.52, 23.62], [5.305, 4.275, 21.854], [3.168, 8.722, 16.092], [7.058, 9.21, 23.674], [7.264, 0.665, 15.999], [10.342, 3.905, 16.513], [0.78, 6.668, 14.623], [10.337, 8.493, 16.495], [5.139, 3.175, 17.905], [9.022, 7.838, 14.676], [10.312, 8.223, 19.465], [4.738, 7.464, 15.454], [0.149, 0.461, 19.926], [1.541, 2.204, 16.144], [3.785, 4.538, 13.713], [9.502, 2.85, 11.452], [7.144, 4.538, 18.499], [0.517, 0.955, 12.211], [0.12, 4.544, 18.349], [8.975, 0.894, 15.298], [3.43, 6.004, 16.481], [1.995, 0.724, 17.887], [7.62, 3.989, 13.686], [9.747, 10.141, 14.163], [8.642, 10.384, 18.283], [7.595, 3.495, 16.845], [1.796, 8.659, 18.16], [2.006, 5.573, 12.935]]}, "structure_after_r2SCAN": {"cell_angstrom": [10.5, 10.5, 29.0], "elements": "O O O O O O O O O Si O O Si Si O Si Si Si O O O O O O O Si O O O O O Si O O O O O O O O O O Si Si Si O Si O O O Si O O O Si Si O O Si Si Si O Si O Si Si O O Si O Si Si O Hf O O Hf Hf Hf O O Hf Hf O O O O Hf O O O O Hf Hf Hf Hf Hf O O O O Hf Hf O O O Hf O Hf O O O Hf Hf O O Hf O O Hf O Hf O O O Hf Hf O O O O O O Hf O O O O O O O O O O O Y O Y O Y O O Ga O Ga Ga O O Ga O O O O Y", "tags": "01101110110101000101001000100111001000011100110111111101000100000100111121112212122111121122111111222112222212221121222222121221111122122212111111111111111111111111", "positions_angstrom": [[2.528, 2.356, 7.862], [5.747, 6.037, 17.666], [8.546, 9.704, 10.829], [9.384, 2.866, 5.589], [3.93, 10.227, 12.268], [1.19, 3.576, 12.748], [7.711, 8.283, 12.932], [5.701, 1.542, 8.247], [5.148, 1.629, 10.678], [1.606, 7.552, 10.051], [9.777, 0.232, 5.858], [1.611, 6.156, 10.83], [1.121, 2.605, 8.636], [7.263, 9.283, 11.758], [4.651, 5.591, 5.319], [5.046, 5.304, 8.473], [5.757, 1.38, 6.634], [9.179, 8.784, 9.64], [10.267, 6.33, 7.674], [5.414, 0.94, 17.432], [6.161, 8.542, 7.976], [0.676, 4.146, 8.479], [2.662, 8.51, 10.844], [8.3, 8.687, 6.307], [2.06, 7.514, 8.46], [2.782, 2.344, 6.243], [3.628, 7.728, 13.323], [6.246, 7.569, 5.534], [6.214, 5.723, 7.441], [8.044, 7.601, 9.39], [0.088, 8.164, 10.118], [8.357, 3.781, 10.678], [2.756, 3.814, 5.555], [6.211, 10.37, 6.16], [7.486, 2.705, 9.837], [10.495, 1.789, 7.794], [9.468, 9.701, 8.313], [2.093, 6.323, 6.15], [4.251, 1.66, 6.021], [6.13, 8.669, 10.734], [1.285, 2.387, 10.214], [7.356, 4.475, 11.755], [6.706, 8.83, 6.48], [8.045, 3.649, 6.175], [3.001, 8.905, 12.378], [4.784, 1.959, 13.151], [3.29, 5.213, 6.138], [7.377, 8.6, 15.811], [8.854, 2.999, 14.393], [5.289, 6.566, 9.506], [5.095, 0.814, 12.057], [5.307, 3.964, 9.347], [6.537, 0.126, 12.38], [1.676, 0.93, 14.479], [1.117, 7.121, 7.188], [4.528, 3.368, 13.866], [1.428, 1.684, 5.594], [7.371, 4.934, 5.347], [9.78, 4.975, 8.44], [0.557, 2.56, 11.666], [6.162, 5.963, 5.836], [6.855, 2.518, 6.199], [9.676, 9.382, 6.742], [8.59, 4.231, 7.615], [10.389, 1.69, 6.162], [6.394, 7.786, 9.389], [3.717, 4.89, 7.668], [0.492, 8.458, 6.497], [8.969, 4.218, 15.56], [9.101, 5.0, 9.905], [5.904, 2.476, 9.528], [0.786, 0.135, 13.434], [3.672, 9.622, 23.311], [3.795, 4.971, 17.768], [1.362, 6.477, 17.544], [6.102, 3.743, 14.36], [1.923, 3.221, 22.881], [1.923, 8.47, 22.878], [1.768, 7.7, 15.916], [7.175, 7.181, 23.247], [3.706, 3.354, 19.462], [3.672, 5.806, 21.78], [5.423, 8.469, 22.879], [8.477, 5.477, 14.612], [7.156, 6.07, 19.732], [4.02, 2.892, 15.374], [8.939, 5.813, 17.807], [0.176, 0.556, 21.78], [3.743, 8.581, 19.365], [7.348, 3.274, 19.092], [0.171, 4.372, 23.304], [5.422, 9.936, 21.491], [1.939, 2.362, 19.155], [5.395, 2.17, 19.228], [5.522, 7.468, 19.105], [0.264, 10.275, 17.614], [6.017, 2.521, 16.075], [7.357, 8.482, 18.841], [0.174, 7.182, 23.247], [3.674, 1.932, 23.253], [1.924, 4.685, 21.489], [7.067, 9.886, 17.243], [3.679, 9.991, 17.858], [8.925, 9.94, 21.487], [1.925, 1.959, 21.299], [8.926, 7.211, 21.293], [8.923, 3.219, 22.874], [0.174, 9.623, 23.305], [8.872, 1.88, 19.223], [7.17, 4.37, 23.3], [5.42, 1.957, 21.293], [7.174, 1.93, 23.244], [8.952, 7.276, 19.231], [1.797, 7.555, 19.231], [5.423, 7.208, 21.295], [10.268, 1.404, 16.358], [5.421, 3.22, 22.874], [8.922, 4.688, 21.486], [8.928, 1.96, 21.291], [0.172, 5.805, 21.779], [1.926, 7.207, 21.295], [7.173, 0.554, 21.778], [10.447, 3.287, 18.931], [3.673, 4.373, 23.306], [1.528, 9.241, 13.066], [7.172, 5.805, 21.778], [3.673, 0.555, 21.784], [0.247, 6.039, 19.706], [7.047, 0.858, 19.704], [5.309, 8.794, 17.449], [3.611, 6.095, 19.423], [3.738, 0.795, 19.569], [1.926, 9.934, 21.487], [8.924, 8.472, 22.875], [2.066, 3.876, 17.627], [3.673, 7.18, 23.25], [0.173, 1.931, 23.25], [5.42, 4.687, 21.484], [3.362, 9.076, 15.827], [7.174, 9.621, 23.304], [7.323, 0.974, 15.724], [10.447, 4.25, 16.154], [0.816, 6.828, 14.43], [10.505, 8.819, 16.182], [5.313, 3.556, 17.603], [9.121, 7.988, 14.522], [10.43, 8.595, 19.115], [4.933, 7.762, 15.263], [0.278, 0.857, 19.576], [1.611, 2.562, 15.733], [3.828, 4.613, 13.254], [9.489, 2.958, 11.465], [7.258, 4.901, 18.138], [0.54, 1.019, 12.132], [0.233, 4.924, 17.973], [9.022, 1.172, 15.028], [3.531, 6.317, 16.155], [2.096, 1.097, 17.533], [7.642, 4.242, 13.447], [9.74, 10.306, 14.005], [8.782, 10.693, 17.984], [7.712, 3.785, 16.544], [1.918, 9.027, 17.818], [1.985, 5.638, 12.823]]}, "run_times": ["melt and quench of 2 cells with the learned potential PET-MAD, 64 runs (164 atoms): 1,965 to 5,488 s each on 4 vCPUs (AMD EPYC, Intel Xeon).", "r²SCAN relaxation, 127 runs (164 atoms): 103 to 983 s each on 16 vCPUs (AMD EPYC, Intel Xeon).", "HSE06 single point, 4 runs (164 atoms): 441 to 606 s each on 16 vCPUs (AMD EPYC)."]}